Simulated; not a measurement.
{"formula": "LaTe", "space_group": "Fm-3m", "property": "plasma frequency and Fermi velocity", "method": {"name": "r²SCAN+rVV10", "program": "The DFT code and BoltzTraP2 26.3.1", "known_error": "In our tests on 28 metals, its plasma frequencies missed the measured ones by 13% in the median and were mostly too high, most of all in the magnets Fe and FeSn, at 1.7 and 2.6 times the measured."}, "notes": ["BoltzTraP2 interpolated the bands from 120 irreducible k-points. The sums over the Fermi surface are at 300 K, without spin–orbit coupling. The plasma frequency is Drude's, unscreened. All electrons are taken to have one mean free path λ, which isn't calculated. Correlations that make electrons heavier are left out."], "structure": {"cell": {"a": 6.462}, "sites": [["La", "4a", 0, 0, 0], ["Te", "4b", 0.5, 0.5, 0.5]], "relaxed_in": "r²SCAN+rVV10", "starting_structure": "a measured one from the Crystallography Open Database"}, "values": {"plasma_frequency_eV": 5.08, "rms_fermi_velocity_1e5_m_per_s": 6.81, "resistivity_times_mean_free_path_1e-16_ohm_m2": 14.0}, "ground_state": {"method": "r²SCAN+rVV10", "program": "dft", "energy_above_hull_meV_per_atom": 0, "magnetic_order": "none"}, "run_times": {"this_property": ["r²SCAN+rVV10 single point with band energies, 3 runs (2 atoms, 9×9×9 k-mesh): from 5 s (bands at 47 k-points) to 9 s (bands at 320 k-points) on 4 vCPUs (Intel Xeon), summing to 20 s.", "BoltzTraP2, band interpolation and Boltzmann transport, 2 runs (2 atoms, 3 bands): 7 s (47 irreducible k-points) and 8 s (120 irreducible k-points) on 4 vCPUs (Intel Xeon).", "Together these used 2.3 vCPU-minutes."]}}